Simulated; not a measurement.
{"formula": "Y2(SO4)3", "space_group": "R-3c", "property": "lattice thermal conductivity", "of": {"temperature_K": 300}, "method": {"name": "the phonons' Boltzmann equation with three-phonon, four-phonon and isotope scattering, and wave-like tunnelling between branches, on forces from r²SCAN", "program": "The DFT code, phono3py 4.13 and FourPhonon 1.3, with our own scripts for the force constants", "known_error": "In our tests near 300 K, some in PBEsol, crystals that were too anharmonic for this method or had imaginary modes came out at 0.3 to 4 times the measured value."}, "notes": ["The crystal is taken as perfectly ordered, and any mixing of its elements on one kind of site, as in a solid solution, would usually lower the conductivity, and greatly if their masses differ widely.", "An element's sites are numbered in the order in which the structure lists them.", "Wavevectors q are in the reciprocal axes of the conventional cell.", "The remaining notes are on the crystal's structure and ground state.", "The gap in r²SCAN is typically 20 to 30% too narrow, by our tests."], "caution": "Some of these results are doubtful; see the notes after them.", "structure": {"cell": {"a": 9.215, "c": 23.733}, "sites": [["Y", "12c", 0, 0, 0.1433], ["S", "18e", 0.2844, 0, 0.25], ["O", "36f", 0.0278, 0.207, 0.2], ["O", "36f", 0.0308, 0.2158, 0.908]], "relaxed_in": "r²SCAN", "starting_structure": "a calculated one from the Materials Cloud three-dimensional crystals database, as copied in the data set Massive Atomic Diversity"}, "values": {"conductivity_W_per_m_K": null}, "ground_state": {"method": "r²SCAN", "program": "dft", "energy_above_hull_meV_per_atom": 0, "magnetic_order": "none"}, "notes_on_the_results": {"notes": ["The conductivity isn't settled, since at 300 K the calculated widths of its phonons are on average 46.0% of their frequencies, counting none as over 100%, and we trust this perturbation theory only up to 8%. Without four-phonon scattering, whose calculated rates are unsure once they are so high, the mean width would be 12.6%. The fitted force constants give no imaginary phonon.", "The solution itself came to 1.52 W/(m K), as a mean over directions. That and the figures below may be far off, and count as no values. In our tests, crystals that were too anharmonic mostly came out at 0.4 to 0.9 times their measured conductivities, but CuI at 4 times. The force constants were fitted to the forces in 44 randomly displaced supercells, with Born charges found by perturbation theory with r²SCAN.", "By direction, the solution came to 1.44 W/(m K) in the plane of a and b, and 1.67 along c.", "The heat capacity is 1.57 MJ/(m³ K). In displacements as large as classical thermal motion's, the cubic forces are 12% of the harmonic ones. The strongest bonds set that figure, which says little of a loosely held atom. Over all the modes, most of which carry little heat, the phonons' widths are on average 46.0% of their frequencies, and would be 12.6% without four-phonon scattering. Four-phonon collisions make 45% of the scattering of those that carry the heat.", "Half of the heat is carried by phonons below 218 cm⁻¹, and nine tenths below 307, in a spectrum that reaches 1270 and whose widest gap runs from 653 to 1071. Half is carried by free paths of over 0.56 nm, in modes that hold 5.2% of the heat capacity. Half is carried by phonons that are faster than 2.7 km/s, and half by those that live longer than 0.24 ps. These medians follow whichever modes still carry the heat, so more scattering can raise them.", "By frequency, 39% of the heat is carried below 200 cm⁻¹, and from there, in steps of 50 cm⁻¹, the shares are 22, 25 and 10%, with 4% above 350. By branch, counted from the lowest at each wavevector, the first 6 carry 1, 0, 0, 0, 0 and 1%, and the other 96 together 98%.", "These are the 8 modes with the largest shares of the heat on this mesh of 225 wavevectors, each with its number of equivalent wavevectors, its frequency, speed and lifetime, and their joint share: branch 48 at q = (1/5, 1/5, 1), ×12, 296 cm⁻¹, 3.5 km/s, 0.48 ps, 1.6%; branch 32 at q = (1/5, 1/5, 4/3), ×12, 166 cm⁻¹, 5.1 km/s, 0.19 ps, 1.5%; branch 48 at q = (1/5, 1/5, 2/3), ×12, 306 cm⁻¹, 3.4 km/s, 0.49 ps, 1.5%; branch 48 at q = (0, 2/5, 2/3), ×6, 292 cm⁻¹, 4.4 km/s, 0.52 ps, 1.4%; branch 48 at q = (1/5, 1/5, 4/3), ×12, 288 cm⁻¹, 3.0 km/s, 0.51 ps, 1.3%; branch 48 at q = (1/5, 2/5, 1/3), ×12, 294 cm⁻¹, 3.1 km/s, 0.44 ps, 1.2%; branch 48 at q = (0, 2/5, 1), ×6, 280 cm⁻¹, 4.3 km/s, 0.44 ps, 1.2%; branch 36 at q = (2/5, 1/5, 1/3), ×12, 200 cm⁻¹, 4.8 km/s, 0.14 ps, 1.0%. The modes nearest Γ also stand for the longer waves that the mesh misses, so their shares, and those of the lowest frequencies, depend on the mesh. The four-phonon rates are sampled at random, so the lifetime and share of a mode that is scattered mostly that way can be far off.", "It would be 17% higher without four-phonon scattering, the same with one isotope of each element, and the same by relaxation times. Tunnelling between modes gives 92% of it, or 1.4 W/(m K), which is left out of the shares of the heat above. In grains of 100 nm, whose walls scatter every phonon, it is 1.52 W/(m K), or 100% as much. Of the heat in those grains, tunnelling aside, half is carried below 218 cm⁻¹ and nine tenths below 307, and the lowest three branches carry 1%. With the bulk crystal's tunnelling, the conductivity within such a grain is 1.44 W/(m K) along a, 1.44 along b and 1.67 along c. Tunnelling isn't calculated again for the mean values without four-phonon scattering, with one isotope of each element and in grains, but is held at 1.4 W/(m K).", "By the fitted force constants, the lowest optical mode at Γ is 24 cm⁻¹, with 92% of its kinetic energy on O (69% on O1 and 24% on O2); and the lowest mode of the waves that double the cell, at q = (1/2, 0, 1/2), is 18 cm⁻¹, with 71% of its kinetic energy on O (37% on O2 and 34% on O1), 17% on S and 12% on Y. Under 40 cm⁻¹ the fit can be off by tens of cm⁻¹, and can hide a weak instability.", "At 300 K its phonons are strongly damped. Heat then also shifts their frequencies, which is left out, and can change the value by a third or more. The widths and the four-phonon share may be too high, and the conductivity too low, since the crystal has stiff bonds, with phonons up to 1270 cm⁻¹, and where such bonds swing, as in a molecular ion, this method can overstate four-phonon scattering.", "In its harmonic spectrum, by frozen waves, a mode at Γ or on the zone's boundary is too soft, beside the calculation's noise, to be sure of its frequency or that it's real."]}, "run_times": {"this_property": ["Drawing of randomly displaced supercells: 3 s on 4 vCPUs (AMD EPYC).", "r²SCAN single point, 48 runs: from 9 s (102 atoms, 2 k-points) to 52 s (170 atoms, 4 k-points) on 16 vCPUs, summing to 19 min.", "r²SCAN DFPT permittivity and Born charges with their ground state (34 atoms, 16 k-points, further k-points of its own for the field's response): 16 s on 16 vCPUs (AMD EPYC).", "phono3py and FourPhonon, phonon Boltzmann transport with three-phonon scattering and randomly sampled four-phonon processes, after a fit of force constants to given forces (34 atoms, 225 three-phonon q-points): 11 min on 16 vCPUs (AMD EPYC).", "Together these used 8.0 vCPU-hours."]}}